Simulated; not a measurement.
{"material": "amorphous Hf₀.₇Mg₀.₃O₁.₇ on 4H-SiC", "family": "amorphous insulators on GaN and silicon carbide", "design": {"channel": "4H-SiC", "host": "Hf", "guest": "Mg", "share": 0.3, "nitrogen": 0}, "what": "one periodic stack of amorphous Hf₀.₇Mg₀.₃O₁.₇ and 4H-SiC(0001), with two interfaces", "formula": "Hf26Mg11C120H24O75Si120", "method": "Quenched from the melt with the learned potential PET-MAD, and partly relaxed in r²SCAN with the channel's inner planes held. The barriers use this stack's line-up, HSE06 edges for the channel, and dielectric-dependent PBE0 edges for the vibrating glass. The channel is two mirrored halves, whose backs are capped with hydrogen and face each other across a gap.", "check_against_measurements": {"summary": "Barriers for holes were compared with 18 photoemission values from three groups, mostly of simple oxides on GaN. A change of insulator within one group's values was 0.63 eV off, against 1.03 eV for predicting no change, but among the metal oxides alone it was hardly better than predicting no change. Barriers for electrons failed the same check (1.6 eV off, no better than no change), and oxynitrides, the interface's own dipole and the other properties are unchecked.", "properties": {"barrier for holes": {"bar": "missed, with an error in a change of 0.63 eV, where 0.5 was allowed and predicting no change gives 1.03", "least_change_taken_as_resolved": "0.65 eV"}}, "failed": {"barrier for electrons": "an error in a change of 1.63 eV, against a bar of 0.50 and 1.60 for predicting no change"}}, "known_limit": "Against 12 measured cases on GaN and SiC, ten of this method's conduction edges were within about 0.8 eV, as often high as low. MgO's was about 3 eV too low, and that of an oxide of Al and Ti 1.5 eV too high. So a change in the barrier for electrons between insulators was no better than predicting none.", "caveats": ["By our own rule, a cell is partly crystallised if its cations' strongest Bragg peak is over half a perfect crystal's. Glassy ones have 0.15 to 0.4 of it, and some lie between.", "The hybrid's gaps of these glasses can miss those of real films by about 2 eV either way. Silica's is 9.9 eV against a measured 8.9 (Afanas'ev and Stesmans, 2000), and MgO's barriers on GaN are 2.3 eV for holes and 0.1 for electrons, against a measured 1.2 and 2.8 (Supardan and colleagues, 2019)."], "against_photoemission": "This very pair wasn't compared. In the check's HfO₂ on 4H-SiC, the insulator's conduction edge over the channel's valence edge is 0.23 eV above one group's measured value, and the barrier for holes is 0.57 eV above one group's measured value. This design may miss by another amount.", "quench_ps": 13.8, "partly_crystallised": false, "strongest_bragg_peak_of_the_cations": 0.303, "barriers_ev": {"electrons": 0.934, "holes": 2.018}, "r2scan_gap_at_one_k_point_ev": 2.78, "largest_force_left_ev_angstrom": 0.073, "structure_from_learned_potential": {"lattice_angstrom": [[9.228, 5.328, 0.0], [-9.228, 5.328, 0.0], [0.0, 0.0, 43.792]], "sites_fractional": [["Si", 0.0005, 0.5032, 0.6258], ["Si", 0.1706, 0.8378, 0.6261], ["Si", 0.999, 0.0038, 0.6257], ["Si", 0.1642, 0.3338, 0.6246], ["Si", 0.3326, 0.6658, 0.6269], ["Si", 0.3324, 0.172, 0.6247], ["Si", 0.5003, 0.5011, 0.6262], ["Si", 0.6635, 0.8335, 0.6252], ["Si", 0.4995, 0.0013, 0.6278], ["Si", 0.6653, 0.3342, 0.6255], ["Si", 0.8355, 0.6704, 0.6265], ["Si", 0.8328, 0.1703, 0.6245], ["C", 0.1679, 0.669, 0.6118], ["C", 0.3347, 0.0046, 0.612], ["C", 0.1645, 0.1681, 0.6107], ["C", 0.3335, 0.5003, 0.612], ["C", 0.4975, 0.8331, 0.612], ["C", 0.5007, 0.3366, 0.6112], ["C", 0.6668, 0.6678, 0.6122], ["C", 0.8312, 0.0007, 0.6115], ["C", 0.6651, 0.1678, 0.6116], ["C", 0.8331, 0.502, 0.6121], ["C", 0.0019, 0.8372, 0.6122], ["C", 0.9998, 0.3366, 0.611], ["Si", 0.1671, 0.6671, 0.5685], ["Si", 0.3337, 0.0007, 0.5687], ["Si", 0.1661, 0.1666, 0.5679], ["Si", 0.3335, 0.5003, 0.5685], ["Si", 0.4992, 0.8332, 0.5687], ["Si", 0.5002, 0.334, 0.5681], ["Si", 0.6666, 0.6666, 0.5685], ["Si", 0.8328, 0.9998, 0.5682], ["Si", 0.6659, 0.1666, 0.5684], ["Si", 0.8334, 0.5004, 0.5686], ["Si", 0.0005, 0.8341, 0.5686], ["Si", 1.0, 0.3341, 0.568], ["C", 0.1667, 0.5, 0.554], ["C", 0.3333, 0.8333, 0.554], ["C", 0.1667, 1.0, 0.554], ["C", 0.3333, 0.3333, 0.554], ["C", 0.5, 0.6667, 0.554], ["C", 0.5, 0.1667, 0.554], ["C", 0.6667, 0.5, 0.554], ["C", 0.8333, 0.8333, 0.554], ["C", 0.6667, 1.0, 0.554], ["C", 0.8333, 0.3333, 0.554], ["C", 0.0, 0.6667, 0.554], ["C", 0.0, 0.1667, 0.554], ["Si", 0.1667, 0.5, 0.5108], ["Si", 0.3333, 0.8333, 0.5108], ["Si", 0.1667, 1.0, 0.5108], ["Si", 0.3333, 0.3333, 0.5108], ["Si", 0.5, 0.6667, 0.5108], ["Si", 0.5, 0.1667, 0.5108], ["Si", 0.6667, 0.5, 0.5108], ["Si", 0.8333, 0.8333, 0.5108], ["Si", 0.6667, 1.0, 0.5108], ["Si", 0.8333, 0.3333, 0.5108], ["Si", 0.0, 0.6667, 0.5108], ["Si", 0.0, 0.1667, 0.5108], ["C", 0.1667, 0.6667, 0.4964], ["C", 0.3333, 0.0, 0.4964], ["C", 0.1667, 0.1667, 0.4964], ["C", 0.3333, 0.5, 0.4964], ["C", 0.5, 0.8333, 0.4964], ["C", 0.5, 0.3333, 0.4964], ["C", 0.6667, 0.6667, 0.4964], ["C", 0.8333, 0.0, 0.4964], ["C", 0.6667, 0.1667, 0.4964], ["C", 0.8333, 0.5, 0.4964], ["C", 0.0, 0.8333, 0.4964], ["C", 0.0, 0.3333, 0.4964], ["Si", 0.1667, 0.6667, 0.4533], ["Si", 0.3333, 0.0, 0.4533], ["Si", 0.1667, 0.1667, 0.4533], ["Si", 0.3333, 0.5, 0.4533], ["Si", 0.5, 0.8333, 0.4533], ["Si", 0.5, 0.3333, 0.4533], ["Si", 0.6667, 0.6667, 0.4533], ["Si", 0.8333, 0.0, 0.4533], ["Si", 0.6667, 0.1667, 0.4533], ["Si", 0.8333, 0.5, 0.4533], ["Si", 0.0, 0.8333, 0.4533], ["Si", 0.0, 0.3333, 0.4533], ["C", 1.0, 0.5, 0.439], ["C", 0.1667, 0.8333, 0.439], ["C", 0.0, 0.0, 0.439], ["C", 0.1667, 0.3333, 0.439], ["C", 0.3333, 0.6667, 0.439], ["C", 0.3333, 0.1667, 0.439], ["C", 0.5, 0.5, 0.439], ["C", 0.6667, 0.8333, 0.439], ["C", 0.5, 1.0, 0.439], ["C", 0.6667, 0.3333, 0.439], ["C", 0.8333, 0.6667, 0.439], ["C", 0.8333, 0.1667, 0.439], ["Si", 1.0, 0.5, 0.3958], ["Si", 0.1667, 0.8333, 0.3958], ["Si", 0.0, 0.0, 0.3958], ["Si", 0.1667, 0.3333, 0.3958], ["Si", 0.3333, 0.6667, 0.3958], ["Si", 0.3333, 0.1667, 0.3958], ["Si", 0.5, 0.5, 0.3958], ["Si", 0.6667, 0.8333, 0.3958], ["Si", 0.5, 1.0, 0.3958], ["Si", 0.6667, 0.3333, 0.3958], ["Si", 0.8333, 0.6667, 0.3958], ["Si", 0.8333, 0.1667, 0.3958], ["C", 0.1667, 0.6667, 0.3814], ["C", 0.3333, 0.0, 0.3814], ["C", 0.1667, 0.1667, 0.3814], ["C", 0.3333, 0.5, 0.3814], ["C", 0.5, 0.8333, 0.3814], ["C", 0.5, 0.3333, 0.3814], ["C", 0.6667, 0.6667, 0.3814], ["C", 0.8333, 0.0, 0.3814], ["C", 0.6667, 0.1667, 0.3814], ["C", 0.8333, 0.5, 0.3814], ["C", 0.0, 0.8333, 0.3814], ["C", 0.0, 0.3333, 0.3814], ["H", 0.1667, 0.6667, 0.357], ["H", 0.3333, 0.0, 0.357], ["H", 0.1667, 0.1667, 0.357], ["H", 0.3333, 0.5, 0.357], ["H", 0.5, 0.8333, 0.357], ["H", 0.5, 0.3333, 0.357], ["H", 0.6667, 0.6667, 0.357], ["H", 0.8333, 0.0, 0.357], ["H", 0.6667, 0.1667, 0.357], ["H", 0.8333, 0.5, 0.357], ["H", 0.0, 0.8333, 0.357], ["H", 0.0, 0.3333, 0.357], ["Si", 0.0027, 0.5019, 0.9988], ["Si", 0.1674, 0.8343, 0.9986], ["Si", 0.9983, 0.9968, 0.0], ["Si", 0.1646, 0.3337, 0.9997], ["Si", 0.3344, 0.6688, 0.9997], ["Si", 0.3333, 0.1664, 0.0], ["Si", 0.5011, 0.4986, 0.9998], ["Si", 0.6668, 0.835, 0.001], ["Si", 0.4993, 0.9993, 0.0011], ["Si", 0.6656, 0.3334, 0.0], ["Si", 0.835, 0.6679, 0.9993], ["Si", 0.8379, 0.1722, 0.9989], ["C", 0.1671, 0.6682, 0.0137], ["C", 0.3332, 0.0008, 0.014], ["C", 0.1664, 0.1666, 0.0136], ["C", 0.3335, 0.4996, 0.0132], ["C", 0.5004, 0.8345, 0.0152], ["C", 0.4989, 0.332, 0.0145], ["C", 0.6672, 0.6666, 0.0142], ["C", 0.8348, 0.003, 0.0137], ["C", 0.6681, 0.1673, 0.0138], ["C", 0.8338, 0.5001, 0.0132], ["C", 0.0007, 0.8328, 0.0143], ["C", 0.0015, 0.3358, 0.0145], ["Si", 0.1665, 0.6669, 0.057], ["Si", 0.333, 1.0, 0.0574], ["Si", 0.1666, 0.1667, 0.0572], ["Si", 0.3332, 0.4999, 0.057], ["Si", 0.4999, 0.8335, 0.0578], ["Si", 0.4997, 0.333, 0.0576], ["Si", 0.6668, 0.6665, 0.0574], ["Si", 0.8337, 0.0008, 0.0572], ["Si", 0.6673, 0.1668, 0.0573], ["Si", 0.8336, 0.5001, 0.057], ["Si", 0.0001, 0.833, 0.0573], ["Si", 0.0003, 0.3339, 0.0574], ["C", 0.1667, 0.5, 0.0717], ["C", 0.3333, 0.8333, 0.0717], ["C", 0.1667, 1.0, 0.0717], ["C", 0.3333, 0.3333, 0.0717], ["C", 0.5, 0.6667, 0.0717], ["C", 0.5, 0.1667, 0.0717], ["C", 0.6667, 0.5, 0.0717], ["C", 0.8333, 0.8333, 0.0717], ["C", 0.6667, 1.0, 0.0717], ["C", 0.8333, 0.3333, 0.0717], ["C", 0.0, 0.6667, 0.0717], ["C", 0.0, 0.1667, 0.0717], ["Si", 0.1667, 0.5, 0.115], ["Si", 0.3333, 0.8333, 0.115], ["Si", 0.1667, 1.0, 0.115], ["Si", 0.3333, 0.3333, 0.115], ["Si", 0.5, 0.6667, 0.115], ["Si", 0.5, 0.1667, 0.115], ["Si", 0.6667, 0.5, 0.115], ["Si", 0.8333, 0.8333, 0.115], ["Si", 0.6667, 1.0, 0.115], ["Si", 0.8333, 0.3333, 0.115], ["Si", 0.0, 0.6667, 0.115], ["Si", 0.0, 0.1667, 0.115], ["C", 0.1667, 0.6667, 0.1294], ["C", 0.3333, 0.0, 0.1294], ["C", 0.1667, 0.1667, 0.1294], ["C", 0.3333, 0.5, 0.1294], ["C", 0.5, 0.8333, 0.1294], ["C", 0.5, 0.3333, 0.1294], ["C", 0.6667, 0.6667, 0.1294], ["C", 0.8333, 0.0, 0.1294], ["C", 0.6667, 0.1667, 0.1294], ["C", 0.8333, 0.5, 0.1294], ["C", 0.0, 0.8333, 0.1294], ["C", 0.0, 0.3333, 0.1294], ["Si", 0.1667, 0.6667, 0.1725], ["Si", 0.3333, 0.0, 0.1725], ["Si", 0.1667, 0.1667, 0.1725], ["Si", 0.3333, 0.5, 0.1725], ["Si", 0.5, 0.8333, 0.1725], ["Si", 0.5, 0.3333, 0.1725], ["Si", 0.6667, 0.6667, 0.1725], ["Si", 0.8333, 0.0, 0.1725], ["Si", 0.6667, 0.1667, 0.1725], ["Si", 0.8333, 0.5, 0.1725], ["Si", 0.0, 0.8333, 0.1725], ["Si", 0.0, 0.3333, 0.1725], ["C", 1.0, 0.5, 0.1867], ["C", 0.1667, 0.8333, 0.1867], ["C", 0.0, 0.0, 0.1867], ["C", 0.1667, 0.3333, 0.1867], ["C", 0.3333, 0.6667, 0.1867], ["C", 0.3333, 0.1667, 0.1867], ["C", 0.5, 0.5, 0.1867], ["C", 0.6667, 0.8333, 0.1867], ["C", 0.5, 1.0, 0.1867], ["C", 0.6667, 0.3333, 0.1867], ["C", 0.8333, 0.6667, 0.1867], ["C", 0.8333, 0.1667, 0.1867], ["Si", 1.0, 0.5, 0.23], ["Si", 0.1667, 0.8333, 0.23], ["Si", 0.0, 0.0, 0.23], ["Si", 0.1667, 0.3333, 0.23], ["Si", 0.3333, 0.6667, 0.23], ["Si", 0.3333, 0.1667, 0.23], ["Si", 0.5, 0.5, 0.23], ["Si", 0.6667, 0.8333, 0.23], ["Si", 0.5, 1.0, 0.23], ["Si", 0.6667, 0.3333, 0.23], ["Si", 0.8333, 0.6667, 0.23], ["Si", 0.8333, 0.1667, 0.23], ["C", 0.1667, 0.6667, 0.2444], ["C", 0.3333, 0.0, 0.2444], ["C", 0.1667, 0.1667, 0.2444], ["C", 0.3333, 0.5, 0.2444], ["C", 0.5, 0.8333, 0.2444], ["C", 0.5, 0.3333, 0.2444], ["C", 0.6667, 0.6667, 0.2444], ["C", 0.8333, 0.0, 0.2444], ["C", 0.6667, 0.1667, 0.2444], ["C", 0.8333, 0.5, 0.2444], ["C", 0.0, 0.8333, 0.2444], ["C", 0.0, 0.3333, 0.2444], ["H", 0.1667, 0.6667, 0.2688], ["H", 0.3333, 0.0, 0.2688], ["H", 0.1667, 0.1667, 0.2688], ["H", 0.3333, 0.5, 0.2688], ["H", 0.5, 0.8333, 0.2688], ["H", 0.5, 0.3333, 0.2688], ["H", 0.6667, 0.6667, 0.2688], ["H", 0.8333, 0.0, 0.2688], ["H", 0.6667, 0.1667, 0.2688], ["H", 0.8333, 0.5, 0.2688], ["H", 0.0, 0.8333, 0.2688], ["H", 0.0, 0.3333, 0.2688], ["O", 0.1478, 0.3202, 0.9616], ["O", 0.6556, 0.0123, 0.9116], ["Mg", 0.6667, 0.164, 0.9422], ["Hf", 0.0072, 0.7197, 0.6938], ["O", 0.1377, 0.7358, 0.7776], ["O", 0.5146, 0.003, 0.8475], ["Mg", 0.3598, 0.5977, 0.821], ["Mg", 0.0263, 0.5476, 0.7494], ["Hf", 0.6687, 0.1381, 0.8775], ["Hf", 0.1464, 0.4833, 0.6941], ["Hf", 0.8007, 0.4972, 0.8762], ["O", 0.8283, 0.798, 0.8925], ["Mg", 0.7792, 0.2862, 0.6931], ["O", 0.7254, 0.0998, 0.7171], ["O", 0.2364, 0.3651, 0.8151], ["O", 0.6613, 0.8314, 0.9638], ["O", 0.6496, 0.3211, 0.9625], ["O", 0.533, 0.6848, 0.9146], ["O", 0.1703, 0.846, 0.9615], ["O", 0.3853, 0.1189, 0.8], ["O", 0.3448, 0.8382, 0.9089], ["Hf", 0.5006, 0.8286, 0.9352], ["O", 0.5178, 0.5641, 0.8009], ["O", 0.5704, 0.5105, 0.7212], ["Hf", 0.5061, 0.3292, 0.6936], ["Hf", 0.7123, 0.4792, 0.7516], ["Hf", 0.0774, 0.7121, 0.8203], ["O", 0.0514, 0.2181, 0.9047], ["O", 0.6341, 0.3922, 0.795], ["O", 0.3232, 0.1745, 0.7167], ["O", 0.6776, 0.1308, 0.7866], ["O", 0.3295, 0.1965, 0.6618], ["O", 0.2207, 0.6568, 0.8396], ["Hf", 0.3313, 0.7623, 0.7566], ["Hf", 0.1926, 0.6869, 0.8838], ["Hf", 0.16, 0.1757, 0.6934], ["O", 0.5051, 0.5016, 0.6646], ["O", 0.3289, 0.6538, 0.6648], ["O", 0.9693, 0.3733, 0.7188], ["Hf", 0.5604, 0.6723, 0.6985], ["O", 0.9189, 0.5128, 0.8347], ["Hf", 0.2335, 0.3122, 0.8686], ["O", 0.9964, 0.6659, 0.8934], ["O", 0.6614, 0.831, 0.6635], ["O", 0.3445, 0.2938, 0.7677], ["O", 0.8259, 0.3316, 0.9032], ["O", 0.4961, 0.9941, 0.6642], ["O", 0.8483, 0.6799, 0.6637], ["Mg", 0.3275, 0.9891, 0.9335], ["O", 0.793, 0.9239, 0.7933], ["O", 0.1844, 0.875, 0.8531], ["O", 0.0598, 0.0986, 0.8516], ["Hf", 0.6068, 0.6585, 0.8759], ["O", 0.8573, 0.4152, 0.7721], ["O", 0.2098, 0.5404, 0.7654], ["O", 0.6512, 0.5059, 0.9057], ["O", 0.0944, 0.025, 0.775], ["O", 0.3583, 0.2409, 0.8508], ["Mg", 0.8281, 0.2191, 0.7522], ["O", 0.8374, 0.6762, 0.9619], ["Hf", 0.0146, 0.909, 0.8695], ["O", 0.7423, 0.8249, 0.7184], ["O", 0.8455, 0.1929, 0.9614], ["O", 0.1563, 0.3306, 0.6626], ["Mg", 0.3524, 0.8473, 0.6906], ["Mg", 0.9584, 0.1103, 0.8152], ["Hf", 0.6239, 0.9618, 0.8141], ["O", 0.8046, 0.6948, 0.769], ["O", 0.3964, 0.5209, 0.8617], ["O", 0.0092, 0.4976, 0.9615], ["Mg", 0.6731, 0.6713, 0.9423], ["Mg", 0.0003, 0.8007, 0.936], ["O", 0.8341, 0.1742, 0.6618], ["O", 0.4963, 0.9973, 0.963], ["O", 0.666, 0.3065, 0.8538], ["O", 0.3561, 0.9438, 0.7388], ["Hf", 0.9163, 0.9036, 0.7509], ["O", 0.2215, 0.3645, 0.7181], ["O", 0.8813, 0.574, 0.724], ["O", 0.9798, 0.0869, 0.7206], ["O", 0.6375, 0.7999, 0.8419], ["O", 0.9386, 0.7929, 0.8283], ["O", 0.1498, 0.4982, 0.8993], ["O", 0.6343, 0.3051, 0.7232], ["O", 0.0477, 0.8809, 0.7212], ["Hf", 0.7259, 0.7114, 0.8103], ["O", 0.3314, 0.1681, 0.9609], ["O", 0.9813, 0.2255, 0.7787], ["O", 0.0041, 0.5046, 0.6636], ["O", 0.0017, 0.9929, 0.9624], ["Hf", 0.7647, 0.3163, 0.8122], ["O", 0.3249, 0.2992, 0.909], ["Mg", 0.3638, 0.0582, 0.8427], ["Hf", 0.5083, 0.3353, 0.9312], ["Hf", 0.2902, 0.0736, 0.7597], ["O", 0.9989, 0.0225, 0.6634], ["O", 0.5167, 0.1677, 0.9106], ["Hf", 0.0038, 0.3619, 0.9296], ["O", 0.6567, 0.3308, 0.6634], ["O", 0.4496, 0.7984, 0.7939], ["O", 0.1668, 0.6716, 0.7138], ["O", 0.5141, 0.4901, 0.9624], ["O", 0.4378, 0.7291, 0.7208], ["O", 0.7999, 0.1515, 0.8395], ["O", 0.137, 0.9821, 0.9099], ["Hf", 0.1441, 0.1537, 0.935], ["Hf", 0.1831, 0.3454, 0.7675], ["O", 0.6975, 0.5737, 0.8476], ["Hf", 0.8042, 0.0119, 0.6921], ["Hf", 0.4309, 0.3428, 0.8097], ["O", 0.3473, 0.6826, 0.9631], ["O", 0.1782, 0.8354, 0.6637]]}, "structure_after_r2scan": {"lattice_angstrom": [[9.228, 5.328, 0.0], [-9.228, 5.328, 0.0], [0.0, 0.0, 43.792]], "sites_fractional": [["Si", 0.0006, 0.5016, 0.626], ["Si", 0.17, 0.8353, 0.6262], ["Si", 0.9989, 0.0013, 0.6253], ["Si", 0.164, 0.3316, 0.6244], ["Si", 0.332, 0.6638, 0.6268], ["Si", 0.3323, 0.1694, 0.6243], ["Si", 0.4999, 0.4979, 0.6261], ["Si", 0.6626, 0.8305, 0.6254], ["Si", 0.499, 0.9994, 0.6279], ["Si", 0.6656, 0.3316, 0.6256], ["Si", 0.8349, 0.668, 0.6266], ["Si", 0.832, 0.1669, 0.6249], ["C", 0.1675, 0.6672, 0.6117], ["C", 0.3341, 0.0022, 0.612], ["C", 0.1645, 0.1662, 0.6106], ["C", 0.3333, 0.4984, 0.6119], ["C", 0.4975, 0.8316, 0.6121], ["C", 0.501, 0.3341, 0.6111], ["C", 0.6665, 0.6656, 0.6122], ["C", 0.8307, 0.9981, 0.6116], ["C", 0.6652, 0.1656, 0.6117], ["C", 0.8329, 0.5, 0.6122], ["C", 0.0014, 0.8347, 0.6122], ["C", 0.9991, 0.3344, 0.6112], ["Si", 0.167, 0.6668, 0.5686], ["Si", 0.3336, 0.0002, 0.5687], ["Si", 0.1661, 0.1663, 0.5678], ["Si", 0.3336, 0.5, 0.5685], ["Si", 0.4992, 0.833, 0.5688], ["Si", 0.5004, 0.3336, 0.5681], ["Si", 0.6666, 0.6662, 0.5686], ["Si", 0.8325, 0.9993, 0.5683], ["Si", 0.6659, 0.1661, 0.5685], ["Si", 0.8333, 0.4999, 0.5687], ["Si", 0.0004, 0.8336, 0.5687], ["Si", 0.9997, 0.3338, 0.5682], ["C", 0.1667, 0.5, 0.554], ["C", 0.3333, 0.8333, 0.554], ["C", 0.1667, 1.0, 0.554], ["C", 0.3333, 0.3333, 0.554], ["C", 0.5, 0.6667, 0.554], ["C", 0.5, 0.1667, 0.554], ["C", 0.6667, 0.5, 0.554], ["C", 0.8333, 0.8333, 0.554], ["C", 0.6667, 1.0, 0.554], ["C", 0.8333, 0.3333, 0.554], ["C", 0.0, 0.6667, 0.554], ["C", 0.0, 0.1667, 0.554], ["Si", 0.1667, 0.5, 0.5108], ["Si", 0.3333, 0.8333, 0.5108], ["Si", 0.1667, 1.0, 0.5108], ["Si", 0.3333, 0.3333, 0.5108], ["Si", 0.5, 0.6667, 0.5108], ["Si", 0.5, 0.1667, 0.5108], ["Si", 0.6667, 0.5, 0.5108], ["Si", 0.8333, 0.8333, 0.5108], ["Si", 0.6667, 1.0, 0.5108], ["Si", 0.8333, 0.3333, 0.5108], ["Si", 0.0, 0.6667, 0.5108], ["Si", 0.0, 0.1667, 0.5108], ["C", 0.1667, 0.6667, 0.4964], ["C", 0.3333, 0.0, 0.4964], ["C", 0.1667, 0.1667, 0.4964], ["C", 0.3333, 0.5, 0.4964], ["C", 0.5, 0.8333, 0.4964], ["C", 0.5, 0.3333, 0.4964], ["C", 0.6667, 0.6667, 0.4964], ["C", 0.8333, 0.0, 0.4964], ["C", 0.6667, 0.1667, 0.4964], ["C", 0.8333, 0.5, 0.4964], ["C", 0.0, 0.8333, 0.4964], ["C", 0.0, 0.3333, 0.4964], ["Si", 0.1667, 0.6667, 0.4533], ["Si", 0.3333, 0.0, 0.4533], ["Si", 0.1667, 0.1667, 0.4533], ["Si", 0.3333, 0.5, 0.4533], ["Si", 0.5, 0.8333, 0.4533], ["Si", 0.5, 0.3333, 0.4533], ["Si", 0.6667, 0.6667, 0.4533], ["Si", 0.8333, 0.0, 0.4533], ["Si", 0.6667, 0.1667, 0.4533], ["Si", 0.8333, 0.5, 0.4533], ["Si", 0.0, 0.8333, 0.4533], ["Si", 0.0, 0.3333, 0.4533], ["C", 1.0, 0.5, 0.439], ["C", 0.1667, 0.8333, 0.439], ["C", 0.0, 0.0, 0.439], ["C", 0.1667, 0.3333, 0.439], ["C", 0.3333, 0.6667, 0.439], ["C", 0.3333, 0.1667, 0.439], ["C", 0.5, 0.5, 0.439], ["C", 0.6667, 0.8333, 0.439], ["C", 0.5, 1.0, 0.439], ["C", 0.6667, 0.3333, 0.439], ["C", 0.8333, 0.6667, 0.439], ["C", 0.8333, 0.1667, 0.439], ["Si", 1.0, 0.5, 0.3958], ["Si", 0.1667, 0.8333, 0.3958], ["Si", 0.0, 0.0, 0.3958], ["Si", 0.1667, 0.3333, 0.3958], ["Si", 0.3333, 0.6667, 0.3958], ["Si", 0.3333, 0.1667, 0.3958], ["Si", 0.5, 0.5, 0.3958], ["Si", 0.6667, 0.8333, 0.3958], ["Si", 0.5, 1.0, 0.3958], ["Si", 0.6667, 0.3333, 0.3958], ["Si", 0.8333, 0.6667, 0.3958], ["Si", 0.8333, 0.1667, 0.3958], ["C", 0.1667, 0.6667, 0.3814], ["C", 0.3333, 0.0, 0.3814], ["C", 0.1667, 0.1667, 0.3814], ["C", 0.3333, 0.5, 0.3814], ["C", 0.5, 0.8333, 0.3814], ["C", 0.5, 0.3333, 0.3814], ["C", 0.6667, 0.6667, 0.3814], ["C", 0.8333, 0.0, 0.3814], ["C", 0.6667, 0.1667, 0.3814], ["C", 0.8333, 0.5, 0.3814], ["C", 0.0, 0.8333, 0.3814], ["C", 0.0, 0.3333, 0.3814], ["H", 0.1667, 0.6667, 0.357], ["H", 0.3333, 0.0, 0.357], ["H", 0.1667, 0.1667, 0.357], ["H", 0.3333, 0.5, 0.357], ["H", 0.5, 0.8333, 0.357], ["H", 0.5, 0.3333, 0.357], ["H", 0.6667, 0.6667, 0.357], ["H", 0.8333, 0.0, 0.357], ["H", 0.6667, 0.1667, 0.357], ["H", 0.8333, 0.5, 0.357], ["H", 0.0, 0.8333, 0.357], ["H", 0.0, 0.3333, 0.357], ["Si", 0.0016, 0.5007, 0.9992], ["Si", 0.1677, 0.8335, 0.9993], ["Si", 0.9985, 0.9972, 0.0002], ["Si", 0.164, 0.3326, 0.9997], ["Si", 0.334, 0.6679, 0.9998], ["Si", 0.3329, 0.1659, 0.0002], ["Si", 0.5012, 0.4979, 0.9996], ["Si", 0.666, 0.8332, 0.0008], ["Si", 0.4992, 0.9981, 0.0011], ["Si", 0.6652, 0.3322, 0.0002], ["Si", 0.8338, 0.6669, 0.9997], ["Si", 0.8371, 0.1709, 0.9991], ["C", 0.1669, 0.6671, 0.0139], ["C", 0.3335, 0.0005, 0.0142], ["C", 0.1662, 0.1662, 0.0137], ["C", 0.3333, 0.4987, 0.013], ["C", 0.5003, 0.8334, 0.0152], ["C", 0.4987, 0.3316, 0.0145], ["C", 0.6664, 0.6657, 0.0143], ["C", 0.8341, 0.0016, 0.0136], ["C", 0.6677, 0.1663, 0.014], ["C", 0.8332, 0.4994, 0.0134], ["C", 0.0004, 0.8324, 0.0144], ["C", 0.0011, 0.3347, 0.0146], ["Si", 0.1665, 0.6667, 0.0571], ["Si", 0.3332, 0.0, 0.0574], ["Si", 0.1666, 0.1666, 0.0573], ["Si", 0.3332, 0.4996, 0.0569], ["Si", 0.4999, 0.8333, 0.0577], ["Si", 0.4996, 0.3328, 0.0575], ["Si", 0.6665, 0.6662, 0.0573], ["Si", 0.8335, 0.0005, 0.0571], ["Si", 0.6671, 0.1665, 0.0573], ["Si", 0.8334, 0.4999, 0.057], ["Si", 0.9999, 0.8329, 0.0573], ["Si", 0.0002, 0.3336, 0.0574], ["C", 0.1667, 0.5, 0.0717], ["C", 0.3333, 0.8333, 0.0717], ["C", 0.1667, 1.0, 0.0717], ["C", 0.3333, 0.3333, 0.0717], ["C", 0.5, 0.6667, 0.0717], ["C", 0.5, 0.1667, 0.0717], ["C", 0.6667, 0.5, 0.0717], ["C", 0.8333, 0.8333, 0.0717], ["C", 0.6667, 1.0, 0.0717], ["C", 0.8333, 0.3333, 0.0717], ["C", 0.0, 0.6667, 0.0717], ["C", 0.0, 0.1667, 0.0717], ["Si", 0.1667, 0.5, 0.115], ["Si", 0.3333, 0.8333, 0.115], ["Si", 0.1667, 1.0, 0.115], ["Si", 0.3333, 0.3333, 0.115], ["Si", 0.5, 0.6667, 0.115], ["Si", 0.5, 0.1667, 0.115], ["Si", 0.6667, 0.5, 0.115], ["Si", 0.8333, 0.8333, 0.115], ["Si", 0.6667, 1.0, 0.115], ["Si", 0.8333, 0.3333, 0.115], ["Si", 0.0, 0.6667, 0.115], ["Si", 0.0, 0.1667, 0.115], ["C", 0.1667, 0.6667, 0.1294], ["C", 0.3333, 0.0, 0.1294], ["C", 0.1667, 0.1667, 0.1294], ["C", 0.3333, 0.5, 0.1294], ["C", 0.5, 0.8333, 0.1294], ["C", 0.5, 0.3333, 0.1294], ["C", 0.6667, 0.6667, 0.1294], ["C", 0.8333, 0.0, 0.1294], ["C", 0.6667, 0.1667, 0.1294], ["C", 0.8333, 0.5, 0.1294], ["C", 0.0, 0.8333, 0.1294], ["C", 0.0, 0.3333, 0.1294], ["Si", 0.1667, 0.6667, 0.1725], ["Si", 0.3333, 0.0, 0.1725], ["Si", 0.1667, 0.1667, 0.1725], ["Si", 0.3333, 0.5, 0.1725], ["Si", 0.5, 0.8333, 0.1725], ["Si", 0.5, 0.3333, 0.1725], ["Si", 0.6667, 0.6667, 0.1725], ["Si", 0.8333, 0.0, 0.1725], ["Si", 0.6667, 0.1667, 0.1725], ["Si", 0.8333, 0.5, 0.1725], ["Si", 0.0, 0.8333, 0.1725], ["Si", 0.0, 0.3333, 0.1725], ["C", 1.0, 0.5, 0.1867], ["C", 0.1667, 0.8333, 0.1867], ["C", 0.0, 0.0, 0.1867], ["C", 0.1667, 0.3333, 0.1867], ["C", 0.3333, 0.6667, 0.1867], ["C", 0.3333, 0.1667, 0.1867], ["C", 0.5, 0.5, 0.1867], ["C", 0.6667, 0.8333, 0.1867], ["C", 0.5, 1.0, 0.1867], ["C", 0.6667, 0.3333, 0.1867], ["C", 0.8333, 0.6667, 0.1867], ["C", 0.8333, 0.1667, 0.1867], ["Si", 1.0, 0.5, 0.23], ["Si", 0.1667, 0.8333, 0.23], ["Si", 0.0, 0.0, 0.23], ["Si", 0.1667, 0.3333, 0.23], ["Si", 0.3333, 0.6667, 0.23], ["Si", 0.3333, 0.1667, 0.23], ["Si", 0.5, 0.5, 0.23], ["Si", 0.6667, 0.8333, 0.23], ["Si", 0.5, 1.0, 0.23], ["Si", 0.6667, 0.3333, 0.23], ["Si", 0.8333, 0.6667, 0.23], ["Si", 0.8333, 0.1667, 0.23], ["C", 0.1667, 0.6667, 0.2444], ["C", 0.3333, 0.0, 0.2444], ["C", 0.1667, 0.1667, 0.2444], ["C", 0.3333, 0.5, 0.2444], ["C", 0.5, 0.8333, 0.2444], ["C", 0.5, 0.3333, 0.2444], ["C", 0.6667, 0.6667, 0.2444], ["C", 0.8333, 0.0, 0.2444], ["C", 0.6667, 0.1667, 0.2444], ["C", 0.8333, 0.5, 0.2444], ["C", 0.0, 0.8333, 0.2444], ["C", 0.0, 0.3333, 0.2444], ["H", 0.1667, 0.6667, 0.2688], ["H", 0.3333, 0.0, 0.2688], ["H", 0.1667, 0.1667, 0.2688], ["H", 0.3333, 0.5, 0.2688], ["H", 0.5, 0.8333, 0.2688], ["H", 0.5, 0.3333, 0.2688], ["H", 0.6667, 0.6667, 0.2688], ["H", 0.8333, 0.0, 0.2688], ["H", 0.6667, 0.1667, 0.2688], ["H", 0.8333, 0.5, 0.2688], ["H", 0.0, 0.8333, 0.2688], ["H", 0.0, 0.3333, 0.2688], ["O", 0.1465, 0.3169, 0.9616], ["O", 0.6575, 0.0083, 0.9123], ["Mg", 0.6673, 0.1613, 0.942], ["Hf", 0.0055, 0.7007, 0.6929], ["O", 0.1425, 0.7294, 0.7777], ["O", 0.5117, 0.9846, 0.8477], ["Mg", 0.3583, 0.5843, 0.8206], ["Mg", 0.0284, 0.5377, 0.7492], ["Hf", 0.6628, 0.126, 0.8774], ["Hf", 0.1506, 0.4776, 0.6938], ["Hf", 0.7986, 0.4838, 0.8755], ["O", 0.8194, 0.7891, 0.8935], ["Mg", 0.7738, 0.2688, 0.6936], ["O", 0.7304, 0.086, 0.7177], ["O", 0.2358, 0.3454, 0.8147], ["O", 0.6589, 0.8269, 0.9636], ["O", 0.649, 0.318, 0.9628], ["O", 0.5287, 0.6801, 0.9135], ["O", 0.1713, 0.8464, 0.9623], ["O", 0.3805, 0.0967, 0.7979], ["O", 0.3457, 0.8403, 0.9089], ["Hf", 0.4988, 0.8242, 0.935], ["O", 0.5128, 0.5441, 0.7999], ["O", 0.5734, 0.4974, 0.721], ["Hf", 0.5049, 0.3164, 0.6936], ["Hf", 0.7124, 0.4602, 0.7511], ["Hf", 0.0754, 0.6977, 0.8201], ["O", 0.0589, 0.225, 0.9035], ["O", 0.633, 0.3741, 0.7942], ["O", 0.3175, 0.1558, 0.7159], ["O", 0.6824, 0.1168, 0.7865], ["O", 0.3297, 0.1921, 0.6615], ["O", 0.2195, 0.6445, 0.8395], ["Hf", 0.3365, 0.7509, 0.7568], ["Hf", 0.195, 0.6921, 0.883], ["Hf", 0.1619, 0.1705, 0.6927], ["O", 0.5046, 0.4941, 0.6644], ["O", 0.3267, 0.6512, 0.6646], ["O", 0.9736, 0.3619, 0.7183], ["Hf", 0.5626, 0.6596, 0.6983], ["O", 0.9169, 0.4971, 0.8339], ["Hf", 0.231, 0.2905, 0.8662], ["O", 0.9925, 0.6657, 0.8882], ["O", 0.6595, 0.824, 0.6637], ["O", 0.336, 0.2705, 0.7667], ["O", 0.8233, 0.3263, 0.9033], ["O", 0.4947, 0.9934, 0.6644], ["O", 0.8471, 0.675, 0.6639], ["Mg", 0.3285, 0.9876, 0.9343], ["O", 0.7939, 0.9047, 0.7924], ["O", 0.1835, 0.8633, 0.8523], ["O", 0.0595, 0.0784, 0.851], ["Hf", 0.5988, 0.641, 0.8756], ["O", 0.8601, 0.4005, 0.772], ["O", 0.2101, 0.5308, 0.7666], ["O", 0.6502, 0.4983, 0.9051], ["O", 0.0862, 0.0015, 0.7768], ["O", 0.3595, 0.2227, 0.8492], ["Mg", 0.8333, 0.2055, 0.7527], ["O", 0.8354, 0.6763, 0.9624], ["Hf", 0.0062, 0.8866, 0.8705], ["O", 0.7437, 0.8127, 0.7181], ["O", 0.8445, 0.1903, 0.9617], ["O", 0.1558, 0.3261, 0.6623], ["Mg", 0.351, 0.8456, 0.6908], ["Mg", 0.9901, 0.0707, 0.8087], ["Hf", 0.6332, 0.9522, 0.8147], ["O", 0.8023, 0.6737, 0.7685], ["O", 0.3898, 0.5039, 0.8613], ["O", 0.0055, 0.4944, 0.9621], ["Mg", 0.6739, 0.6701, 0.9409], ["Mg", 0.0008, 0.819, 0.9402], ["O", 0.8326, 0.1655, 0.6622], ["O", 0.4971, 0.9949, 0.9631], ["O", 0.6616, 0.2939, 0.853], ["O", 0.3589, 0.9296, 0.7375], ["Hf", 0.9123, 0.8804, 0.75], ["O", 0.2265, 0.3578, 0.7177], ["O", 0.879, 0.5543, 0.7229], ["O", 0.9853, 0.0706, 0.7204], ["O", 0.6347, 0.7816, 0.841], ["O", 0.9351, 0.7777, 0.8279], ["O", 0.1461, 0.5121, 0.9027], ["O", 0.6278, 0.2847, 0.723], ["O", 0.0488, 0.8565, 0.723], ["Hf", 0.7214, 0.6921, 0.8098], ["O", 0.3303, 0.1679, 0.9611], ["O", 0.9876, 0.2069, 0.7779], ["O", 0.0069, 0.5061, 0.6639], ["O", 0.0043, 0.9948, 0.9625], ["Hf", 0.7666, 0.3009, 0.8125], ["O", 0.3259, 0.2871, 0.9076], ["Mg", 0.3625, 0.0392, 0.8408], ["Hf", 0.5085, 0.3314, 0.9314], ["Hf", 0.2803, 0.0492, 0.7583], ["O", 0.9991, 0.0179, 0.6631], ["O", 0.5163, 0.1634, 0.9114], ["Hf", 0.0035, 0.3622, 0.93], ["O", 0.6579, 0.3256, 0.6635], ["O", 0.4554, 0.7902, 0.7938], ["O", 0.1682, 0.6616, 0.7141], ["O", 0.5155, 0.4891, 0.9621], ["O", 0.436, 0.7059, 0.7216], ["O", 0.7922, 0.1402, 0.8409], ["O", 0.1309, 0.9759, 0.9101], ["Hf", 0.1463, 0.1563, 0.9341], ["Hf", 0.1863, 0.3369, 0.767], ["O", 0.6947, 0.5602, 0.8473], ["Hf", 0.8091, 0.0014, 0.6917], ["Hf", 0.4293, 0.3221, 0.808], ["O", 0.3465, 0.6816, 0.9632], ["O", 0.1762, 0.8311, 0.6638]]}, "definitions": "The barrier for holes is the channel's valence edge less the insulator's, and that for electrons is the insulator's conduction edge less the channel's. By our own rule, the glass's valence edge passes over one filled level for every 20 anions, which in oxides usually puts it 0.2 to 0.7 eV under the highest, and with nitrogen can put it further. Its conduction edge passes over up to as many empty levels that are spread over fewer than ten atoms.", "run_times": ["r²SCAN and HSE06 on the channel's crystal (8 atoms): 8 s on 16 vCPUs (Intel Xeon).", "melt, quench and vibrations of the glass with PET-MAD, 6 runs (108 atoms): 838 to 2,374 s each on 4 vCPUs (AMD EPYC, Intel Xeon).", "r²SCAN relaxation of the glass in the DFT code, 6 runs (108 atoms): 96 to 877 s each on 16 vCPUs (AMD EPYC).", "levels of the glass in the DFT code, once with HSE06 and twice with dielectric-dependent PBE0, 6 runs (108 atoms): 447 to 866 s each on 16 vCPUs (AMD EPYC).", "melt and quench of the insulator on the channel with PET-MAD, 10 runs (280 atoms): 1,397 to 1,761 s each on 16 vCPUs (AMD EPYC).", "r²SCAN relaxation of the stack in the DFT code, 10 runs (376 atoms): 265 to 769 s each on 16 vCPUs (AMD EPYC, Intel Xeon)."]}